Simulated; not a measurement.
{"formula": "ZnP2", "space_group": "Pna2_1", "property": "phonon spectrum", "method": {"name": "harmonic phonons by finite displacements in r²SCAN", "program": "The DFT code for the forces and phonopy 4.13 for the interpolation, with our own scripts for the force constants and sums", "known_error": "In our tests of r²SCAN on insulators without moments, the highest optical frequency at Γ, without any longitudinal shift, was typically 1.3% from the measured one (91 crystals) and the entropy at 298 K 1.2% (62), with nine in ten within about 6 and 4%, but one soft polar mode was 30% too low."}, "notes": ["The force constants are from frozen waves at 8 distinct wavevectors, on a superlattice that is at least 10 Å across.", "The LO–TO splitting is from Born charges and ε∞ found by perturbation theory with r²SCAN.", "The sums over the modes are given whether or not the crystal survives to each temperature, and leave out anharmonicity and thermal expansion.", "An instability between the calculated wavevectors could be missed, as could a weak one to a uniform strain.", "The Debye temperature is that of a Debye spectrum with the same mean frequency, and can lie far from the usual one, which rests on the sound waves.", "The dispersion's lines are in the reciprocal axes of the conventional cell, and run from Γ up to the wave that doubles the primitive cell. A point with * is interpolated, which is least sure for the lowest branches, and can make a real mode imaginary. At ζ = 0 the longitudinal modes have their shift for that direction.", "Wavevectors q are in the reciprocal axes of the conventional cell.", "The remaining notes are on the crystal's structure and ground state.", "The gap in r²SCAN is typically 20 to 30% too narrow, by our tests."], "values": {"has_imaginary_modes": false, "highest_frequency_cm-1": 476, "optical_frequencies_at_gamma_cm-1": [88, 89, 114, 117, 120, 127, 129, 134, 139, 175, 184, 208, 228, 241, 247, 283, 286, 325, 331, 333, 339, 340, 342, 362, 365, 422, 424, 452, 456, 462, 466, 472, 474], "frequencies_at_zone_boundary_cm-1": {"q = (1/2, 0, 0)": [60, 60, 61, 61, 103, 103, 115, 115, 131, 131, 135, 135, 158, 158, 232, 232, 245, 245, 285, 285, 328, 328, 337, 337, 343, 343, 363, 363, 423, 423, 455, 455, 464, 464, 473, 473], "q = (1/2, 1/2, 1/2)": [70, 70, 109, 109, 114, 114, 121, 121, 132, 132, 139, 139, 190, 190, 208, 208, 262, 262, 278, 278, 312, 312, 328, 328, 363, 363, 364, 364, 437, 437, 438, 438, 469, 469, 474, 474], "q = (1/2, 1/2, 0)": [87, 87, 94, 94, 116, 116, 121, 121, 127, 127, 166, 166, 176, 176, 212, 212, 250, 250, 288, 288, 316, 316, 337, 337, 343, 343, 362, 362, 424, 424, 444, 444, 468, 468, 471, 471], "q = (0, 1/2, 0)": [89, 89, 103, 103, 107, 107, 118, 118, 136, 136, 163, 163, 168, 168, 220, 220, 247, 247, 289, 289, 317, 317, 338, 338, 341, 341, 361, 361, 424, 424, 444, 444, 468, 468, 471, 471], "q = (1/2, 0, 1/2)": [90, 90, 90, 90, 116, 116, 116, 116, 144, 144, 144, 144, 200, 200, 200, 200, 265, 265, 265, 265, 320, 320, 320, 320, 358, 358, 358, 358, 431, 431, 431, 431, 472, 472, 472, 472], "q = (0, 0, 1/2)": [92, 92, 94, 94, 110, 110, 120, 120, 136, 136, 149, 149, 195, 195, 201, 201, 266, 266, 267, 267, 319, 319, 320, 320, 356, 356, 360, 360, 430, 430, 432, 432, 470, 470, 473, 473], "q = (0, 1/2, 1/2)": [97, 97, 107, 107, 113, 113, 120, 120, 127, 127, 137, 137, 190, 190, 205, 205, 257, 257, 282, 282, 311, 311, 331, 331, 362, 362, 365, 365, 435, 435, 440, 440, 470, 470, 472, 472]}, "dispersion_cm-1": {"(ζ, 0, 0)": {"ζ = 0": [0, 0, 0, 88, 90, 114, 117, 120, 127, 129, 134, 139, 175, 184, 208, 229, 241, 256, 283, 286, 325, 331, 333, 339, 340, 346, 362, 365, 422, 424, 452, 456, 462, 466, 472, 474], "ζ = 1/4*": [33, 33, 55, 80, 81, 114, 115, 123, 129, 130, 134, 144, 160, 171, 224, 230, 241, 253, 284, 286, 326, 330, 334, 339, 340, 345, 363, 364, 422, 424, 453, 456, 462, 465, 472, 474], "ζ = 1/2": [60, 60, 61, 61, 103, 103, 115, 115, 131, 131, 135, 135, 158, 158, 232, 232, 245, 245, 285, 285, 328, 328, 337, 337, 343, 343, 363, 363, 423, 423, 455, 455, 464, 464, 473, 473]}, "(0, ζ, 0)": {"ζ = 0": [0, 0, 0, 88, 89, 114, 117, 120, 127, 129, 134, 139, 175, 184, 210, 228, 247, 251, 283, 286, 325, 331, 333, 340, 340, 342, 362, 368, 422, 424, 452, 456, 462, 466, 473, 474], "ζ = 1/4*": [56, 61, 92, 94, 105, 107, 119, 120, 127, 128, 136, 150, 173, 183, 214, 228, 245, 249, 285, 289, 322, 322, 334, 339, 339, 350, 355, 367, 423, 424, 447, 450, 465, 468, 472, 473], "ζ = 1/2": [89, 89, 103, 103, 107, 107, 118, 118, 136, 136, 163, 163, 168, 168, 220, 220, 247, 247, 289, 289, 317, 317, 338, 338, 341, 341, 361, 361, 424, 424, 444, 444, 468, 468, 471, 471]}, "(0, 0, ζ)": {"ζ = 0": [0, 0, 0, 88, 89, 114, 117, 120, 127, 129, 134, 139, 177, 184, 208, 228, 241, 247, 286, 289, 327, 331, 333, 339, 340, 342, 363, 365, 422, 424, 452, 456, 462, 466, 472, 474], "ζ = 1/4*": [57, 63, 89, 95, 104, 106, 114, 122, 130, 132, 136, 145, 174, 184, 213, 226, 245, 248, 284, 288, 312, 321, 330, 334, 349, 351, 362, 364, 424, 425, 444, 445, 464, 468, 474, 476], "ζ = 1/2": [92, 92, 94, 94, 110, 110, 120, 120, 136, 136, 149, 149, 195, 195, 201, 201, 266, 266, 267, 267, 319, 319, 320, 320, 356, 356, 360, 360, 430, 430, 432, 432, 470, 470, 473, 473]}}, "density_of_states": {"bin_width_cm-1": 25, "percent_of_modes": [0, 0, 2, 8, 11, 11, 4, 3, 4, 4, 3, 5, 6, 8, 9, 0, 2, 8, 11, 0]}, "mean_frequency_cm-1": 265, "mean_frequency_by_element_cm-1": {"Zn": 156, "P": 320}, "debye_temperature_of_the_mean_frequency_K": 509, "widest_gap_cm-1": 54, "branch_groups": [{"branches": 16, "range_cm-1": [0, 232], "kinetic_energy_percent": {"Zn": 63, "P": 37}}, {"branches": 4, "range_cm-1": [241, 291], "kinetic_energy_percent": {"P": 76, "Zn": 24}}, {"branches": 8, "range_cm-1": [301, 368], "kinetic_energy_percent": {"P": 88, "Zn": 12}}, {"branches": 8, "range_cm-1": [422, 476], "kinetic_energy_percent": {"P": 99}}], "zero_point_energy_meV_per_atom": 49.4, "vibrational_free_energy_meV_per_atom": {"50 K": 49, "100 K": 47, "200 K": 35, "298 K": 14, "600 K": -91, "1000 K": -287}, "vibrational_entropy_J_per_K_mol_atoms": {"50 K": 1.8, "100 K": 6.7, "200 K": 16.7, "298 K": 24.6, "600 K": 40.6, "1000 K": 53.0}, "isochoric_heat_capacity_J_per_K_mol_atoms": {"50 K": 4.2, "100 K": 10.4, "200 K": 18.1, "298 K": 21.3, "600 K": 23.9, "1000 K": 24.6}, "isochoric_specific_heat_at_298_K_J_per_g_K": 0.502, "mean_on_site_force_constant_N_per_m": {"Zn": 117, "P": 214}, "rms_displacement_along_one_axis_at_298_K_Å": {"Zn": 0.091, "P": 0.079}, "rms_displacement_along_one_axis_at_0_K_Å": {"Zn": 0.045, "P": 0.047}, "rms_displacement_by_axis_at_298_K_Å": {"Zn": {"a": 0.089, "b": 0.091, "c": 0.092}, "P": {"a": 0.081, "b": 0.078, "c": 0.079}}}, "measured": ["Measured on ZnP2 (α, P41212): Debye temperature 465 K.", "Measured on ZnP2 (phase not stated): heat capacity 73.2 J/(mol K) (298 K).", "Measured on ZnP2 (tetragonal, P41212): standard entropy 60.2 J/(mol K) (298 K).", "Measured on ZnP2 (phase not stated): standard entropy 14.4 cal/(mol K) (298 K)."], "structure": {"cell": {"a": 9.228, "b": 5.108, "c": 5.005}, "sites": [["Zn", "4a", 0.1481, 0.0969, 0], ["P", "4a", 0.0034, 0.7414, 0.156], ["P", "4a", 0.132, 0.4306, 0.3354]], "relaxed_in": "r²SCAN", "starting_structure": "a calculated one from the Alexandria database"}, "ground_state": {"method": "r²SCAN", "program": "dft", "energy_above_hull_meV_per_atom": 0, "magnetic_order": "none"}, "notes_on_the_results": {"notes": ["The optical frequencies at Γ are without the shift of the longitudinal modes, which takes none above the highest.", "The zone's boundary is listed only where a wave doubles the cell. The softest mode there has 54% of its kinetic energy on Zn and 46% on P, and moves the atoms mostly along c."]}, "run_times": {"this_property": ["r²SCAN single point (12 atoms, 128 k-points): 19 s on 4 vCPUs (AMD EPYC).", "r²SCAN single point, 81 runs: from 8 s (12 atoms, 128 k-points) to 27 s (24 atoms, 64 k-points) on 16 vCPUs (AMD EPYC), summing to 23 min.", "r²SCAN DFPT permittivity and Born charges with their ground state (12 atoms, 64 k-points, further k-points of its own for the field's response): 34 s on 16 vCPUs (AMD EPYC).", "phonopy, phonon spectrum and thermal properties from given force constants (12 atoms): 3 s on 4 vCPUs (AMD EPYC).", "phonopy, phonon density of states from given force constants (12 atoms): 2 s on 4 vCPUs (AMD EPYC).", "phonopy, phonon dispersion from given force constants (12 atoms): 2 s on 4 vCPUs (AMD EPYC).", "Together these used 6.4 vCPU-hours."]}}